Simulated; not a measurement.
{"formula": "KYSnSe4", "space_group": "P2_1", "property": "relaxed structure and formation energy", "method": {"name": "r²SCAN+rVV10", "program": "dft"}, "notes": ["The values with spin–orbit coupling rest on a further run, with no atom moved. All the others leave it out.", "The hull is built from a list of measured and predicted phases of these elements, in the same method. Most of those were relaxed by a learned potential and then loosely by DFT, which in a few left the potential's cell as it was.", "In our tests the cohesive energies of 22 transition metals missed by 0.4 eV per atom on average, and a compound carries its elements' errors in proportion.", "A label such as Se1 counts that element's sites, in the structure's order.", "Our list of phases has no other structure of this formula, so none was compared.", "The gap in r²SCAN+rVV10 is typically 20 to 30% too narrow, by our tests."], "caution": "Some of these results are doubtful; see the notes after them.", "structure": {"cell": {"a": 6.937, "b": 7.129, "c": 8.817, "beta": 107.68}, "sites": [["K", "2a", 0.2604, 0, 0.4419], ["Y", "2a", 0.2724, -0.0068, 0.947], ["Sn", "2a", 0.2695, 0.4661, 0.1751], ["Se", "2a", 0.038, 0.3737, 0.9059], ["Se", "2a", 0.0532, 0.4437, 0.3526], ["Se", "2a", 0.4592, 0.715, 0.7779], ["Se", "2a", 0.5044, 0.7439, 0.2097]], "relaxed_in": "r²SCAN+rVV10", "before_relaxation": {"source": "a guess, made by putting other elements into a known structure and scaling its cell", "space_group": "P2_1", "cell": {"a": 7.004, "b": 7.13, "c": 9.206, "beta": 107.64}, "sites": [["K", "2a", 0.242, 0, 0.4366], ["Y", "2a", 0.2669, 0.0113, 0.9459], ["Sn", "2a", 0.2826, 0.4793, 0.1828], ["Se", "2a", 0.0817, 0.4261, 0.9254], ["Se", "2a", 0.0821, 0.4758, 0.3468], ["Se", "2a", 0.4711, 0.7362, 0.7695], ["Se", "2a", 0.4874, 0.7532, 0.2164]]}}, "values": {"formation_energy_eV_per_atom": -1.306, "energy_above_hull_meV_per_atom": 61, "cohesive_energy_eV_per_atom": 4.1, "band_gap_eV": 2.07, "gap_is_direct": false, "least_direct_gap_eV": 2.15, "density_g_per_cm3": 4.5, "volume_Å3_per_atom": 29.68, "magnetic_order": "none", "formation_energy_with_spin_orbit_eV_per_atom": -1.304, "band_gap_with_spin_orbit_eV": 2.0, "least_direct_gap_with_spin_orbit_eV": 2.08, "dimensions_of_bonding": 3, "is_polar": true, "nearest_neighbours_Å": {"Sn–Se": 2.48, "Y–Se": 2.93, "K–Se": 3.25}, "neighbours": {"K": "7 Se at 3.25 to 3.53 Å [1 more Se at 4.21 Å]", "Y": "7 Se at 2.93 to 3.13 Å", "Sn": "4 Se (1 at 2.48, 2 at 2.52 and 1 at 2.54 Å) [SnSe₄, with angles of 97 to 122°]", "Se1": "1 Sn at 2.52 Å, 2 Y at 2.96 and 3.13 Å and 1 K at 3.26 Å", "Se2": "1 Sn at 2.48 Å, 1 Y at 2.93 Å and 2 K at 3.25 and 3.46 Å", "Se3 and Se4": "1 Sn at 2.52 to 2.54 Å, 2 Y at 2.97 to 3.02 Å and 2 K at 3.48 to 3.53 Å"}, "shortest_distances_of_other_pairs_Å": {"Y–Sn": 3.59, "K–Sn": 3.93}, "lowest_mixture_of_other_formulas": [{"formula": "KYSe2", "space_group": "R-3m", "share_of_atoms": 0.571, "formation_energy_eV_per_atom": -2.06, "structure_is_by_analogy": true}, {"formula": "SnSe2", "space_group": "P-3m1", "share_of_atoms": 0.429, "formation_energy_eV_per_atom": -0.443, "structure_is_from": "the Materials Project"}], "energy_above_that_mixture_meV_per_atom": 61}, "notes_on_the_results": {"notes": ["DFT reaches this structure both by itself and after a learned potential has taken the relaxation's first steps. No distortion of lower symmetry was looked for, except any that an order of spins or orbitals brings, so the crystal may be unstable against one.", "The crystal's relaxation moved far from the starting structure.", "Through its 7 Se, Y shares edges with 2 Y and 3 Sn, and corners with 2 Y and 1 Sn. Through its 4 Se, Sn shares edges with 3 Y, and a corner with 1 Y. That count leaves out K.", "The formation energy is relative to bcc K, hcp Y (ferromagnetic in r²SCAN+rVV10, unlike the real metal; the moments lower that metal by about 40 meV per Y atom), grey Sn and trigonal Se.", "No moments survive from a start with parallel spins.", "The band gap is indirect, from Γ to the zone-boundary point k = (0.5, 0, 0). The least direct gap lies at a point near k = (0.05, 0, −0.1). Here k is in the reciprocal axes of the conventional cell."], "on_the_method": {"known_error": "On compounds with a large volume per atom in our tests, it missed measured formation enthalpies by 0.06 eV per atom and volumes by 1.7% on average. Its competing phases and elements may have used any of our builds. Put on one zero, their energies agreed within 0.13 meV per atom in nine of ten, but about one magnetic run in fifty ended in another state."}}, "run_times": {"relaxation_and_ground_state": ["The learned potential PET-MAD, first guess at the structure, which DFT may not use (14 atoms): 10 s on 4 vCPUs (AMD EPYC).", "r²SCAN+rVV10 single point, 3 runs (14 atoms): from 19 s (16 k-points) to 44 s (24 k-points, spin-polarised) on 4 vCPUs (Intel Xeon), summing to 1.8 min.", "r²SCAN+rVV10 single point (14 atoms, 96 k-points): 19 s on 16 vCPUs (Intel Xeon).", "r²SCAN+rVV10 relaxation, 2 runs (14 atoms, 6 steps): 19 s (18 k-points) and 20 s (24 k-points) on 16 vCPUs (Intel Xeon).", "r²SCAN+rVV10 single point with band energies, 2 runs (14 atoms, 24 k-points): 14 s (bands at 21 k-points) and 24 s (bands at 76 k-points) on 16 vCPUs (Intel Xeon).", "r²SCAN+rVV10 single point with band energies (14 atoms, 24 k-points, bands at 11 k-points): 27 s on 4 vCPUs (Intel Xeon).", "r²SCAN+rVV10+SOC single point with band energies (14 atoms, 16 k-points, bands at 12 k-points): 48 s on 16 vCPUs (Intel Xeon).", "Together these used 48 vCPU-minutes."]}}